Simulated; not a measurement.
{"fragment": "RuH(PF2)2(PF3)2", "formula": "RuP4HF10", "face": "Ru(0001)", "about": "Part of a network of reactions for the thermal atomic layer deposition of Ru on itself. The slab was cut from the crystal at rev-vdW-DF2's lattice (a = 2.711, c = 4.276 Å), and is 6.4 Å thick, with its lowest 50% of atoms held. In rev-vdW-DF2's tests of this slab with Cl, CO and an adatom, a finer k-mesh than the energies' moved an energy of adsorption by up to 0.01 eV (0.5%), a wider cell (where the site was the same) by 0.01 eV (0.6%), and more held layers by 0.07 eV (3.3%), where the percentages are of those energies' mean size.", "method": "Plane-wave PAW DFT. rev-vdW-DF2 made the structures and vibrations, from starts that learned potentials proposed, and r²SCAN+rVV10, optB88-vdW and RPBE are single points on those structures. optB88-vdW is close kin to rev-vdW-DF2, so their agreement shows little, and RPBE has no dispersion, so it binds large fragments too weakly. A star marks what is adsorbed. Each fragment is alone in its cell on a clean face, where a film that grows is crowded and rough. Energies are electronic, with no zero-point energy unless they say so. The slab is Ru100, with its lowest 50 atoms held, in a cell of 1.59 nm² by 25 Å, with a dipole correction. Its k-mesh is 2×2 shifted for structures and 3×3 shifted for energies, which are extrapolated from a Gaussian smearing of 0.2 eV. Each energy had a search for lower electronic states. rev-vdW-DF2's also tested for a magnet, and the other methods have spin only where it found one. Free molecules and solids were relaxed in rev-vdW-DF2 too, in cells and meshes of their own, and each method has one cutoff for them and the slab. Atoms count as bonded within 1.22 times the sum of their covalent radii plus 0.1 Å, and hollows of different stacking aren't told apart. Wavenumbers are with the slab held still, so by the reduced mass the stretch of a bond to one of its atoms is too low, by up to about half where that atom is much the lighter.", "search": "The learned potential PET-MAD relaxed 112 starts, which were made by docking it at random sites. It then tried 96 changes to the lowest. Another learned potential relaxed 144 more starts. DFT relaxed 5 of the proposed structures.", "known_errors": ["Against 9 binding energies of H, O and small molecules on Ru, Rh and Ir, derived from measurements, the mean absolute error was 0.33 eV (29% of the mean size) in rev-vdW-DF2, 0.49 (43%) in r²SCAN+rVV10, 0.33 (29%) in optB88-vdW and 0.29 (25%) in RPBE. In rev-vdW-DF2, all of them were too strong. RPBE's error is mostly that of NH₃ and two alkanes, which it binds too weakly or not at all. In rev-vdW-DF2, 7 differences between them of over 0.2 eV (0.61 on average) were 25% off, and 100% had the right sign. So rev-vdW-DF2 missed our pass mark (0.2 eV and 25%, with differences under 50% off and 85% right in sign). Trends between faces are barely tested. No measured case had a halogen, a precursor or a large ligand, or was on Mo or a compound.", "In all 26 whole reactions that were checked against tabulated enthalpies (of metal halides, carbonyls and RuO₄), all four methods put the way from the gaseous precursor to the film too far uphill, by a mean 1.6 to 1.9 eV a molecule (47% to 57% of the mean size). Their spread doesn't show this error, and how it's shared among the steps is unknown.", "A random 75 early fragments were searched again, about three times as hard and from another seed. In rev-vdW-DF2 that found a state over 0.1 eV lower (3% of a mean formation energy) in 6 of them, by at most 0.8 eV. The larger ones among them had had about 50 to 65 starts on PET-MAD, where later ones have 112."], "first_starts_that_became_something_else_on_PET-MAD": {"RuH(PF2)3(PF3)* + F*": 12, "Ru(PF2)2(PF3)2* + H*": 8, "RuH(PF2)(PF3)2* + PF2*": 8, "RuH(PF2)2(PF)(PF3)* + 2 F*": 7, "others": 39}, "formation_energy_eV": {"reaction": "Ru(solid) + 10 HF(g) + 4 PH3(g) → RuH(PF2)2(PF3)2* + 10.5 H2(g)", "rev-vdW-DF2": -10.99, "r²SCAN+rVV10": -12.45, "optB88-vdW": -11.39, "RPBE": -7.26, "range": "5.19 eV, 49% of their mean size (1.46 eV without RPBE)", "signs": "agree"}, "in_rev-vdW-DF2": {"bonded": "Ru to 3 Ru; P to 1 Ru; P to 3 Ru; H to 1 Ru", "bonds_to_the_slab_Å": {"Ru1–Ru(s)": [2.75, 2.76, 2.82], "P11–Ru(s)": [2.29], "P14–Ru(s)": [2.27, 2.29, 2.97], "H16–Ru(s)": [1.78]}, "own_bonds_Å": {"Ru1–P3": 2.2, "F2–P3": 1.6, "P3–F4": 1.58, "P3–F5": 1.58, "Ru1–P7": 2.22, "F6–P7": 1.57, "P7–F8": 1.57, "P7–F9": 1.57, "Ru1–P11": 2.26, "F10–P11": 1.61, "P11–F12": 1.61, "F13–P14": 1.6, "P14–F15": 1.62, "Ru1–H16": 1.81}, "bader_charge_e": -0.45, "bader_charges_e": {"Ru1": 0.05, "F2": -0.81, "P3": 2.34, "F4": -0.8, "F5": -0.79, "F6": -0.78, "P7": 2.43, "F8": -0.79, "F9": -0.79, "F10": -0.8, "P11": 1.51, "F12": -0.8, "F13": -0.8, "P14": 1.38, "F15": -0.8}, "work_function_eV": {"clean": 5.29, "with_it": 5.68}, "d_band_centre_of_the_bonded_atoms_when_clean_eV": -1.46, "largest_move_of_a_slab_atom_Å": 0.09, "wavenumbers_cm-1": "27 30 34 41 48 53 63 70 76 88 122 138 150 164 170 177 185 193 198 206 210 219 257 276 282 300 343 347 362 370 381 393 411 481 485 496 712 728 744 753 764 806 814 838 842 860 1148 1343", "poses_and_their_eV_above_it_on_the_structures_mesh": [["Ru to 3 Ru; P to 1 Ru; P to 3 Ru; H to 1 Ru", 0.0], ["Ru to 3 Ru; P to 2 Ru (×2); H to 1 Ru", 0.05], ["Ru to 3 Ru; P to 2 Ru; P to 1 Ru; H to 1 Ru", 0.18]], "structure_Å": "Ru1 0.00 0.00 2.31; F2 -2.90 1.50 2.81; P3 -1.36 1.46 3.24; F4 -1.10 3.02 3.16; F5 -1.62 1.40 4.80; F6 -0.60 -1.49 5.20; P7 0.52 -0.88 4.28; F8 1.19 0.04 5.36; F9 1.54 -2.08 4.33; F10 1.80 2.61 3.04; P11 1.89 1.24 2.21; F12 3.06 0.59 3.12; F13 -3.11 -1.64 3.04; P14 -2.12 -2.14 1.88; F15 -1.20 -3.04 2.86; H16 1.02 -1.37 1.71; Ru(s) -1.50 -0.86 0.09; Ru(s) 1.22 -0.90 0.01; Ru(s) -0.17 1.50 0.01; Ru(s) 2.57 1.48 0.04; Ru(s) -2.89 -3.24 0.06; Ru(s) -0.11 -3.28 0.01"}, "doubts": ["Some of these results are doubtful; see the notes after them."], "notes_on_the_results": {"doubts": ["In DFT 1 of its 5 starts didn't stay whole, and the lowest of those became Ru(PF2)2(PF3)2* + H*, so this minimum may be a high and short-lived one, whose energy is no guide to how strongly the face binds it."]}, "run_times": ["a search for a fragment's poses with the learned potential PET-MAD (116 atoms): 972 s on 16 vCPUs (AMD EPYC).", "relaxations with a learned potential, and not DFT (116 atoms): 48 s on one shared H100.", "rev-vdW-DF2 relaxation of a slab, 6 runs (100 to 116 atoms): 82 to 536 s each on 16 vCPUs (AMD EPYC, Intel Xeon).", "rev-vdW-DF2 single point on a slab, with a search for lower electronic states, 4 runs (100 to 116 atoms): 47 to 1,087 s each on 16 vCPUs (AMD EPYC).", "r²SCAN+rVV10 single point on a slab, with a search for lower electronic states, 2 runs (100 to 116 atoms): 266 to 575 s each on 16 vCPUs (AMD EPYC, Intel Xeon).", "optB88-vdW single point on a slab, with a search for lower electronic states, 2 runs (100 to 116 atoms): 78 to 150 s each on 16 vCPUs (AMD EPYC, Intel Xeon).", "RPBE single point on a slab, with a search for lower electronic states, 2 runs (100 to 116 atoms): 54 to 139 s each on 16 vCPUs (AMD EPYC, Intel Xeon).", "rev-vdW-DF2 force constants of an adsorbate by finite differences in the DFT code, 3 runs (116 atoms): 939 to 2,061 s each on 16 vCPUs (AMD EPYC, Intel Xeon)."]}